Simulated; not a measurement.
{"formula": "Sc3Rh2Si4", "space_group": "Pnma", "property": "electric field gradients and quadrupole couplings", "method": {"name": "r²SCAN", "program": "dft", "known_error": "In our tests on 74 crystals, 83 quadrupole couplings of various elements lay typically 10% from the measured ones, and within 25% four times in five, though small ones can be far off."}, "notes": ["The gradients are for atoms at rest. Vzz is the tensor's principal value of largest size. A coupling is the size of eQVzz/h, for the isotope's tabulated quadrupole moment Q (Stone, IAEA, INDC(NDS)-0833, 2021). A site's number counts its element's sites in the structure's order."], "caution": "Some of these results are doubtful; see the notes after them.", "values": {"sites": {"Sc1": {"Vzz_1e21_V_per_m2": 1.28, "asymmetry": 0.19, "Vzz_axis": "at 61° to its shortest bond (to Si)", "isotope": "45Sc", "quadrupole_coupling_size_MHz": 6.81, "highest_NQR_line_MHz": 1.45}, "Sc2": {"Vzz_1e21_V_per_m2": 1.74, "asymmetry": 0.95, "Vzz_axis": "along b", "isotope": "45Sc", "quadrupole_coupling_size_MHz": 9.27, "highest_NQR_line_MHz": 1.79}, "Sc3": {"Vzz_1e21_V_per_m2": -1.78, "asymmetry": 0.79, "Vzz_axis": "at 50° to its shortest bond (to Si)", "isotope": "45Sc", "quadrupole_coupling_size_MHz": 9.46, "highest_NQR_line_MHz": 1.89}, "Rh1": {"Vzz_1e21_V_per_m2": -7.37, "asymmetry": 0.38}, "Rh2": {"Vzz_1e21_V_per_m2": -3.29, "asymmetry": 0.94}, "Si1": {"Vzz_1e21_V_per_m2": -2.1, "asymmetry": 0.44}, "Si2": {"Vzz_1e21_V_per_m2": -2.81, "asymmetry": 0.65}, "Si3": {"Vzz_1e21_V_per_m2": 2.02, "asymmetry": 0.67}, "Si4": {"Vzz_1e21_V_per_m2": 2.76, "asymmetry": 0.02}}}, "structure": {"cell": {"a": 11.73, "b": 4.017, "c": 12.437}, "sites": [["Sc", "4c", 0.0179, 0.25, 0.1889], ["Sc", "4c", 0.2415, 0.25, 0.3461], ["Sc", "4c", 0.2996, 0.25, 0.0815], ["Rh", "4c", 0.4107, 0.25, 0.5236], ["Rh", "4c", 0.4492, 0.25, 0.8661], ["Si", "4c", 0.0607, 0.25, 0.4724], ["Si", "4c", 0.1095, 0.25, 0.9294], ["Si", "4c", 0.1252, 0.25, 0.7337], ["Si", "4c", 0.3259, 0.25, 0.699]], "relaxed_in": "r²SCAN", "starting_structure": "a guess, made by putting other elements into another crystal's structure, and relaxing or resizing it with learned potentials"}, "ground_state": {"method": "r²SCAN", "program": "dft", "energy_above_hull_meV_per_atom": 0, "magnetic_order": "none"}, "notes_on_the_results": {"notes": ["At Rh1, Rh2, Si1, Si2, Si3 and Si4, a coarser mesh of k-points may change the gradient by up to a quarter, or by 0.04 × 10²¹ V/m² where it is small.", "Where the asymmetry is near 1, Vzz's sign and axis say little.", "The remaining notes are on the crystal's structure and ground state.", "Learned potentials relaxed some other structures of this formula and put them higher, and DFT didn't calculate them, so one may still be lower."]}, "run_times": {"this_property": ["r²SCAN single point with electric field gradients, 2 runs (36 atoms): 22 s (90 k-points) and 30 s (162 k-points) on 16 vCPUs (AMD EPYC)."]}}